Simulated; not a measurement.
{"formula": "CuNbO3", "space_group": "P2_1/c", "property": "point defect", "of": {"defect": "Ti on Nb's site"}, "method": {"name": "r²SCAN supercell at one k-point, searched from several starting structures in PBEsol, relaxed in VASP, given its energies by single points in our DFT code, corrected for its size, and set against HSE06's band edges", "program": "VASP 6.6.1 for the supercells' structures, with our DFT code for their energies, our DFT code for the band edges and the permittivity, and pydefect 0.10.1 for the correction", "known_error": "Twenty-four acceptors' levels were 0.26 eV from measured ones on average, and mostly too deep; formation energies were 0.5 eV off for Schottky and Frenkel pairs, nearly all in halides, and a like calculation of neutral oxygen vacancies was 0.8 eV off. All those tests but the oxygen vacancies' had VASP's energies for the supercells, and not our DFT code's. The cells weren't relaxed again in our DFT code, which would usually change the energies only slightly."}, "notes": ["Charges from +1 to −1 were calculated, in a supercell of 80 atoms whose images lie 10.2 Å apart. There, at one mean-value k-point, away from Γ, VASP relaxed eleven defect structures with PBEsol, and then, with r²SCAN, the best at each charge that the defect held. A relaxation stops, often at its first step in the second functional, once it is predicted to gain under 4 meV more in the first or 8 meV in the second, and that gain is counted. One that runs out of steps may have up to 50 meV left. The size correction (after Kumagai and Oba) uses a static permittivity of 35 to 54 by axis. Of two sites it is on the one that is lowest at a charge of −1, by 0.00 eV in PBEsol. Its other charges were started only there, and on another site its levels may differ.", "The remaining notes are on the crystal's structure and ground state.", "A real form can lie above another if it is made at high pressure or temperature. DFT can also misrank two forms, as r²SCAN puts rutile above anatase, and hcp Co above bcc.", "r²SCAN binds monovalent Cu in oxides too weakly against divalent Cu and the metal, by about 0.1 eV for each Cu atom in our test against measurement. So it makes Cu₂O unstable against CuO and Cu, though the real one is stable.", "r²SCAN puts Cu's and Ag's filled d levels too high, so such a compound's gap is typically 0.8 to 1.5 eV too narrow, and can close."], "caution": "Some of these results are doubtful; see the notes after them.", "values": {"host_band_gap_eV": 1.82, "stable_charges": [0, -1], "further_charges_may_be_stable": true, "transition_levels": [{"charges": "0/-1", "above_valence_band_eV": 0.94, "below_conduction_band_eV": 0.87}], "formation_energy_with_fermi_level_at_valence_band_top_eV": {"0": 0.1, "-1": 1.04}, "formation_energy_with_fermi_level_in_mid_gap_eV": 0.1, "growth_for_these_energies": {"favours_the_defect": "most", "chemical_potentials_from_elements_at_0_K_eV": {"Ti": -6.9, "Nb": -6.26}, "in_equilibrium_with": ["the phases into which the crystal would decompose, in its place", "elemental Cu", "solid CuO from the Materials Project", "solid Nb₂O₅ from the Materials Project", "solid TiO₂ from the Materials Project"]}, "unpaired_electrons": {"0": 1, "-1": 0}}, "structure": {"cell": {"a": 5.65, "b": 5.115, "c": 7.685, "beta": 95.35}, "sites": [["Cu", "4e", 0.2403, 0.2303, 0.0025], ["Nb", "4e", 0.2584, 0.732, 0.2815], ["O", "4e", 0.0527, 0.0646, 0.8079], ["O", "4e", 0.247, 0.6215, 0.0056], ["O", "4e", 0.437, 0.0549, 0.1917]], "relaxed_in": "r²SCAN", "starting_structure": "a measured one from the Crystallography Open Database"}, "ground_state": {"method": "r²SCAN", "program": "our DFT code", "energy_above_hull_meV_per_atom": 73, "magnetic_order": "none"}, "notes_on_the_results": {"notes": ["Aligned by the mean electrostatic potential, HSE06's valence-band top lies 0.89 eV below r²SCAN's, and its conduction-band bottom 0.12 eV above r²SCAN's, whose gap is 0.82 eV with the supercell's settings. Unless it is said below, a deep level stays put while those edges move, so its depth changes by that edge's shift.", "The formation energies and levels are from single points in our DFT code with r²SCAN, at the same k-point, on the structures that VASP relaxed: the perfect cell's and the defect's at charges of +1, 0 and −1, and also as the trapped hole distorts it. The elements' energies are our DFT code's too, as the chemical potentials are. The structures, the spins, the orbitals that decide which states count and the relaxation that follows a capture are VASP's. So are r²SCAN's own gap and band edges above.", "At a charge of −1, it has 6 O at 1.87 to 2.16 Å, where Nb had 6 O at 1.89 to 2.19 Å. At a charge of 0, with one unpaired electron and 42% of the atoms' spin on one Cu, it has 6 O at 1.87 to 2.12 Å, where Nb had 6 O at 1.89 to 2.19 Å, and one Cu atom has moved 0.7 Å towards the defect's site.", "These energies put the crystal 73 meV per atom above its competing phases of other formulas, so it is taken as level with them, which narrows the chemical potentials' range or fixes them.", "The following capture's numbers are only for information, and aren't settled, since its level may in truth be shallow. At a charge of −1 the defect can capture a hole from the valence-band top, which frees 0.94 eV. Its luminescence isn't settled, since with the atoms held the charge of 0 didn't stay on the defect, so these numbers are only for information. The atoms then move, by 6.0 amu^½ Å in mass-weighted distance, and give 0.22 eV to phonons, so the emission peaks at 0.72 eV. Of that relaxation, 0.09 eV is the correction for the cell's size, mostly for the ions' polarisation beyond it. The motion and its forces are only those within the cell. By the forces that set off that motion, the phonons' mean energy is 14 meV, and so the Huang–Rhys factor is 16. That makes the band 0.13 eV wide at half its height in the cold, and 0.25 eV at 300 K. The two states' parabolas cross 0.59 eV up, which is the classical barrier to capture without light. Any error in HSE06's gap passes into these energies.", "Where Ti has a partly filled d or f shell, its levels are less sure, since r²SCAN misplaces such a shell. At a charge of +1 a state with two unpaired electrons lay lowest in PBEsol, but had some of its charge in a band. So the one that was kept, with no unpaired electrons, may be an excited state, and that charge more stable than it seems.", "With the Fermi level at the valence-band top, the formation energy is 1.22 eV at a charge of +1. By these runs that charge is never stable, and in a larger cell the defect may not keep it.", "O₂ is taken as no richer than at 1000 K and 1 bar, and all else is at 0 K. With the Fermi level less than 0.78 eV below the conduction-band bottom its energy is below zero, so it would form until it had pushed the Fermi level back. No growth is in equilibrium with so unstable a crystal. Its own atoms' chemical potentials are on average 0.07 eV higher than those that are used, and one element's may be many times that, which would shift the formation energies, but not the levels.", "The depth of the level (0/−1) is nearly all the valence-band top's move to HSE06's and the size correction, so it may in truth be shallow. Each charge's spin was chosen at a k-point that splits degenerate levels, and in PBEsol unless another came close there, so a higher one may be the true one. Only the nearest neighbours are listed, so longer bonds may be left out.", "The remaining notes are on the crystal's structure and ground state.", "The crystal's relaxation began in space group Pc with 20 atoms in the primitive cell, and ended within 0.03 Å of the higher symmetry of space group P2_1/c.", "Another structure of this formula, a measured one (COD 1530352) in space group C2/m, lies 41 meV per atom below the crystal."]}, "run_times": {"this_property": ["Our DFT code, r²SCAN single point (20 atoms, 48 k-points): 16 s on 4 vCPUs (Intel Xeon).", "Our DFT code, r²SCAN single point (20 atoms, 168 k-points): 8 s on 16 vCPUs (AMD EPYC).", "Our DFT code, HSE06 single point with band energies (20 atoms, 72 k-points, bands at 4 k-points): 2.9 min on 16 vCPUs (Intel Xeon).", "Our DFT code, r²SCAN single point with band energies (20 atoms, 80 k-points, bands at 4 k-points): 19 s on 4 vCPUs (Intel Xeon).", "Our DFT code, r²SCAN DFPT Γ-point phonons, permittivity and Born charges with their ground state (20 atoms, 96 k-points, further k-points of its own for the field's response): 1.9 min on 16 vCPUs (AMD EPYC).", "pydefect, finite-size charge corrections, 19 runs: 2 to 4 s each on 4 vCPUs (AMD EPYC), summing to 55 s.", "Our DFT code, r²SCAN single point, 5 runs (80 atoms, 1 k-point): from 24 s (charged cell) to 52 s on 4 vCPUs (Intel Xeon), summing to 3.2 min.", "Our DFT code, r²SCAN single point with band energies (20 atoms, 80 k-points, bands at 14 k-points): 36 s on 4 vCPUs (Intel Xeon).", "Its runs, timed or not, include those on the perfect crystal, and any on an element, but not those behind its hull of competing phases."]}}